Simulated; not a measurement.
{"formula": "Ca4ScTe5", "space_group": "I4/mmm", "property": "electric field gradients and quadrupole couplings", "method": {"name": "r²SCAN+rVV10", "program": "dft", "known_error": "In our tests on 74 crystals, 83 quadrupole couplings of various elements lay typically 10% from the measured ones, and within 25% four times in five, though small ones can be far off."}, "notes": ["The gradients are for atoms at rest. Vzz is the tensor's principal value of largest size. A coupling is the size of eQVzz/h, for the isotope's tabulated quadrupole moment Q (Stone, IAEA, INDC(NDS)-0833, 2021). A site's number counts its element's sites in the structure's order.", "Spin–orbit coupling is left out, which can move the gradients at and beside Te. In our tests it moved some heavy elements' by next to nothing, and Bi's in Bi₂Se₃ by over half."], "caution": "Some of these results are doubtful; see the notes after them.", "values": {"sites": {"Ca1": {"Vzz_1e21_V_per_m2": 1.02, "asymmetry": 0.0, "isotope": "43Ca", "quadrupole_coupling_size_MHz": 1.01, "highest_NQR_line_MHz": 0.216}, "Ca2": {"Vzz_1e21_V_per_m2": -0.06, "asymmetry": 0.0, "isotope": "43Ca", "quadrupole_coupling_size_MHz": 0.057, "highest_NQR_line_MHz": 0.012}, "Sc": {"Vzz_1e21_V_per_m2": -1.75, "asymmetry": 0.0, "Vzz_axis": "along c (towards a neighbouring Te)", "isotope": "45Sc", "quadrupole_coupling_size_MHz": 9.3, "highest_NQR_line_MHz": 1.99}, "Te1": {"Vzz_1e21_V_per_m2": -14.4, "asymmetry": 0.0}, "Te2": {"Vzz_1e21_V_per_m2": 6.54, "asymmetry": 0.0}, "Te3": {"Vzz_1e21_V_per_m2": 1.91, "asymmetry": 0.0}}}, "structure": {"cell": {"a": 4.408, "c": 31.217}, "sites": [["Ca", "4e", 0, 0, 0.1984], ["Ca", "4e", 0, 0, 0.4014], ["Sc", "2a", 0, 0, 0], ["Te", "2b", 0, 0, 0.5], ["Te", "4e", 0, 0, 0.0955], ["Te", "4e", 0, 0, 0.3005]], "relaxed_in": "r²SCAN+rVV10", "starting_structure": "a calculated one from the Alexandria database"}, "ground_state": {"method": "r²SCAN+rVV10", "program": "dft", "energy_above_hull_meV_per_atom": 50, "magnetic_order": "none"}, "notes_on_the_results": {"notes": ["At Sc, a coarser mesh of k-points changes the gradient by 8%.", "At Ca1, Ca2, Te1, Te2 and Te3, a coarser mesh of k-points may change the gradient by up to a quarter, or by 0.04 × 10²¹ V/m² where it is small."]}, "run_times": {"this_property": ["r²SCAN+rVV10 single point with electric field gradients, 2 runs (10 atoms): 22 s (675 k-points) and 30 s (1,323 k-points) on 16 vCPUs (Intel Xeon)."]}}